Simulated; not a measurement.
{"formula": "ZnAl8", "space_group": "I4/mmm", "property": "optical response and colour of a metal", "method": {"name": "r²SCAN", "program": "dft", "known_error": "In our tests on 21 metals, its reflectance near 633 nm missed the measured one by 4 percentage points in the median, but by 19 to 28 in copper, TiN and AuAl₂, and in an earlier test by 38 in VN."}, "notes": ["The spectrum is that of independent particles, without local fields or spin–orbit coupling. The free electrons' damping isn't calculated, but taken as 0.1 eV. The transitions between bands are smeared by 0.1 eV, and their lifetimes, which would smooth peaks and dips, are left out.", "A reflectance is a flat surface's at normal incidence, and the colour is that of its mirror reflection in daylight. They and ε are means over polarisations. The film is free-standing and has that mean ε, and the sunlight is AM1.5G. The sphere is far smaller than the wavelength, and a value for a range is a mean over photon energy. The dip is the lowest clear local minimum from 390 to 750 nm, and its place is only rough.", "The lowest plasmon is taken as the first energy at which ε₁ rises through zero with an ε₂ under 2, or under 5 if that zero is sharp. The strongest peak of energy loss can lie far higher. Over 8 eV ε₁ often grazes zero, so the plasmon can be many eV wide, and another zero could have counted. Its energy hasn't been tested against measurement."], "values": {"unscreened_plasma_energy_of_free_electrons_eV": 10.92, "least_unscreened_plasma_energy_over_polarisations_eV": 10.78, "polarisation_of_plasmon_and_onset": "none, as they are those of the mean ε", "lowest_plasmon_eV": 15.93, "interband_onset_eV": null, "reflectance_percent": {"450 nm": 89, "550 nm": 88, "633 nm": 83, "650 nm": 81}, "permittivity_at_633_nm": {"ε1": -48, "ε2": 49}, "dip_in_reflectance": {"wavelength_nm": 700, "reflectance_percent": 76}, "interband_ε2": {"0.5 eV": 83, "0.75 eV": 60, "1 eV": 54, "1.25 eV": 22, "1.5 eV": 17, "2 eV": 43, "3 eV": 7.8, "5 eV": 1.4}, "plasmonic_quality_−ε1/ε2_at_633_nm": 0.98, "colour_CIELAB": {"L*": 95, "a*": -2, "b*": -1, "C*": 2}, "sunlight_absorbed_by_an_opaque_piece_percent": 11, "daylight_through_a_10_nm_film_percent": 6, "width_of_hyperbolic_range_eV": 0.0, "absorption_of_a_small_sphere_in_water_um2_per_um3": {"400 to 700 nm": 3.1, "700 to 1350 nm": 1.1}, "mean_interband_ε2_from_800_to_2500_nm": 44}, "structure": {"cell": {"a": 8.452, "c": 3.975}, "sites": [["Zn", "2a", 0, 0, 0], ["Al", "8h", 0.3341, 0.3341, 0], ["Al", "8i", 0.3324, 0, 0]], "relaxed_in": "r²SCAN", "starting_structure": "a calculated one from the Alexandria database"}, "ground_state": {"method": "r²SCAN", "program": "dft", "energy_above_hull_meV_per_atom": 19, "magnetic_order": "none"}, "notes_on_the_results": {"notes": ["The free electrons' plasma energy is 10.92 eV (10.8 across c and 11.2 along c). With the transitions between bands, the lowest plasmon lies at 15.93 eV, where the mean ε₁ rises through zero and ε₂, with the free electrons' part, is 0.10.", "Up to 8 eV, the mean ε₂ of the transitions between bands has a local peak of 51 at 1.9 eV. It is already over 1 at 0.3 eV, the lowest energy that is looked at, so no onset is given. A clear window, in which it stays under 1 just above the plasmon, is looked for only where the plasmon lies under 5 eV.", "Between 0.5 and 5 eV, a small sphere of it in water absorbs with its most prominent peak at 1.73 eV, where its cross-section for each volume is 3.7 μm² per μm³ and ε is −25 + 37i for the polarisation that absorbs most. By 5 eV that cross-section has risen further, to 23. The sphere's plasmon needs ε₁ near −3.5 and a small ε₂."]}, "run_times": {"this_property": ["r²SCAN single point with independent-particle optics (9 atoms, 375 k-points, 65 bands, k·p interpolation between the k-points): 79 s on 4 vCPUs (AMD EPYC)."]}}